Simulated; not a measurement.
{"series": "A molecule breaks one of a surface atom's bonds (the proton's relay: none; the surface: β-Si₃N₄(0001) with 6.0 NH₂ and 6.0 NH per nm²; the site: 1; the bond: to CH₃; the atom's end groups: (CH₃); the atom's bonds to the solid: 3)", "what_changes": "the etchant", "about": "These values are gathered from the members' own records, and the series may have further members that aren't given here. A pair of members is compared in the methods that have both. The methods disagree on it if two put it in opposite orders, each by more than any stated margin, and it's otherwise too close to tell if one is within that margin. Signs are counted likewise. A percentage is null where the mean size is within the margin. Agreement between methods doesn't show that they're right.", "quantities": [{"quantity": "the barrier from the lowest earlier minimum on the surface to the saddle, in eV", "methods_and_checks": ["Plane-wave PAW DFT on slabs in VASP 6.6.1, with no zero-point terms. A learned potential proposed the structures, r²SCAN+rVV10 converged them, and any other method is a single point on those. Where 17 saddles from the same search were set against experiments, mostly for small molecules on silicon and metals, r²SCAN+rVV10's energy from the gas was off by 0.38 eV on average (70% of their mean size), and too low in 16. Against seven measured activation energies of eliminations from silanes, halodisilanes and germanes in the gas, r²SCAN+rVV10 with zero-point terms was off by 0.18 eV on average (8%), and missed our mark on the changes between like reactions (0.28 eV off, or about 100% of their mean size). On those molecules ωB97M-V (7%) and CCSD(T) (5%) met our marks. The highest step of one atom's removal didn't predict the measured activation energies of eight whole etches of Si and SiO₂, and missed our mark. Three of those, all by halogens or their atoms, had a stage for which no path to a stable product was found, and the other five were off by 0.8 eV on average (about 80%). These checks, and any counts of repeated searches, are from calculations in our DFT code, another code. The quickest 26 of 28 steps that were searched afresh in both codes had the same sort of outcome, though in one a search found only a part of the path. Their r²SCAN+rVV10 barriers and other energies differed by a mean 0.018 eV (under 2%), and by at most 0.05 eV but for two reaction energies (0.13 and 0.28 eV), whose searches probably found different products. The other 2 weren't compared. RPBE has no dispersion term, so can put a state that dispersion binds, as it does a large adsorbed molecule, far too high. The methods' agreement is therefore also counted without it. A value “on a cluster” is a hybrid's on the slab, corrected to the named method on a cluster that is cut from it, and so isn't independent of that hybrid's."], "members": [{"member": "HCl", "note": "Its own record lists a doubt. Its saddle is very loose, or another motion's. In its adsorbed complex a proton is shared or has passed to a base.", "r²SCAN+rVV10": 1.99, "CCSD(T) on a cluster": 2.1, "HSE06-D3(BJ)": 2.08, "rev-vdW-DF2": 1.9, "RPBE": 1.82, "ωB97M-V on a cluster": 2.03}, {"member": "HF", "note": "Its own record lists a doubt.", "r²SCAN+rVV10": 2.09, "CCSD(T) on a cluster": 2.49, "HSE06-D3(BJ)": 2.23, "rev-vdW-DF2": 2.0, "RPBE": 2.19, "ωB97M-V on a cluster": 2.31}, {"member": "H₂O", "note": "Its own record lists a doubt. A proton is held on the way by the surface's own N, so the surface helps this path as a base or a relay would. ", "r²SCAN+rVV10": 2.72, "CCSD(T) on a cluster": 2.85, "HSE06-D3(BJ)": 2.76, "rev-vdW-DF2": 2.56, "RPBE": 2.76, "ωB97M-V on a cluster": 2.82}], "agreement": {"margin": 0.03, "all methods but CCSD(T) on a cluster and RPBE and ωB97M-V on a cluster": {"on_each_member's_sign": {"agree": 3, "disagree": 0}, "on_each_pair's_order": {"agree": 3, "disagree": 0}}, "all methods": {"on_each_member's_sign": {"agree": 3, "disagree": 0}, "on_each_pair's_order": {"agree": 3, "disagree": 0}}, "HSE06-D3(BJ) against r²SCAN+rVV10": {"on_each_member's_sign": {"agree": 3, "disagree": 0}, "on_each_pair's_order": {"agree": 3, "disagree": 0}, "mean_difference": 0.09, "mean_absolute_difference_as_percent_of_the_mean_size": 4.0, "mean_absolute_difference_in_changes_between_members_as_percent_of_their_mean_size": 13.7}, "rev-vdW-DF2 against r²SCAN+rVV10": {"on_each_member's_sign": {"agree": 3, "disagree": 0}, "on_each_pair's_order": {"agree": 3, "disagree": 0}, "mean_difference": -0.113, "mean_absolute_difference_as_percent_of_the_mean_size": 5.0, "mean_absolute_difference_in_changes_between_members_as_percent_of_their_mean_size": 9.6}, "CCSD(T) on a cluster against r²SCAN+rVV10": {"on_each_member's_sign": {"agree": 3, "disagree": 0}, "on_each_pair's_order": {"agree": 3, "disagree": 0}, "mean_difference": 0.213, "mean_absolute_difference_as_percent_of_the_mean_size": 9.4, "mean_absolute_difference_in_changes_between_members_as_percent_of_their_mean_size": 39.7}, "RPBE against r²SCAN+rVV10": {"on_each_member's_sign": {"agree": 3, "disagree": 0}, "on_each_pair's_order": {"agree": 3, "disagree": 0}, "mean_difference": -0.01, "mean_absolute_difference_as_percent_of_the_mean_size": 4.6, "mean_absolute_difference_in_changes_between_members_as_percent_of_their_mean_size": 37.0}, "ωB97M-V on a cluster against r²SCAN+rVV10": {"on_each_member's_sign": {"agree": 3, "disagree": 0}, "on_each_pair's_order": {"agree": 3, "disagree": 0}, "mean_difference": 0.12, "mean_absolute_difference_as_percent_of_the_mean_size": 5.3, "mean_absolute_difference_in_changes_between_members_as_percent_of_their_mean_size": 24.7}}}, {"quantity": "the largest rise on the whole way from the reactants to the products, any desorption included, in eV", "methods_and_checks": ["Plane-wave PAW DFT on slabs in VASP 6.6.1, with no zero-point terms. A learned potential proposed the structures, r²SCAN+rVV10 converged them, and any other method is a single point on those. Where 17 saddles from the same search were set against experiments, mostly for small molecules on silicon and metals, r²SCAN+rVV10's energy from the gas was off by 0.38 eV on average (70% of their mean size), and too low in 16. Against seven measured activation energies of eliminations from silanes, halodisilanes and germanes in the gas, r²SCAN+rVV10 with zero-point terms was off by 0.18 eV on average (8%), and missed our mark on the changes between like reactions (0.28 eV off, or about 100% of their mean size). On those molecules ωB97M-V (7%) and CCSD(T) (5%) met our marks. The highest step of one atom's removal didn't predict the measured activation energies of eight whole etches of Si and SiO₂, and missed our mark. Three of those, all by halogens or their atoms, had a stage for which no path to a stable product was found, and the other five were off by 0.8 eV on average (about 80%). These checks, and any counts of repeated searches, are from calculations in our DFT code, another code. The quickest 26 of 28 steps that were searched afresh in both codes had the same sort of outcome, though in one a search found only a part of the path. Their r²SCAN+rVV10 barriers and other energies differed by a mean 0.018 eV (under 2%), and by at most 0.05 eV but for two reaction energies (0.13 and 0.28 eV), whose searches probably found different products. The other 2 weren't compared. RPBE has no dispersion term, so can put a state that dispersion binds, as it does a large adsorbed molecule, far too high. The methods' agreement is therefore also counted without it. A value “on a cluster” is a hybrid's on the slab, corrected to the named method on a cluster that is cut from it, and so isn't independent of that hybrid's."], "members": [{"member": "HCl", "note": "Its own record lists a doubt. Its saddle is very loose, or another motion's. In its adsorbed complex a proton is shared or has passed to a base.", "r²SCAN+rVV10": 1.99, "CCSD(T) on a cluster": 2.1, "HSE06-D3(BJ)": 2.08, "rev-vdW-DF2": 1.9, "RPBE": 1.82, "ωB97M-V on a cluster": 2.03}, {"member": "HF", "note": "Its own record lists a doubt.", "r²SCAN+rVV10": 2.09, "CCSD(T) on a cluster": 2.49, "HSE06-D3(BJ)": 2.23, "rev-vdW-DF2": 2.0, "RPBE": 2.19, "ωB97M-V on a cluster": 2.31}, {"member": "H₂O", "note": "Its own record lists a doubt. A proton is held on the way by the surface's own N, so the surface helps this path as a base or a relay would. ", "r²SCAN+rVV10": 2.72, "CCSD(T) on a cluster": 2.85, "HSE06-D3(BJ)": 2.76, "rev-vdW-DF2": 2.56, "RPBE": 2.76, "ωB97M-V on a cluster": 2.82}], "agreement": {"margin": 0.03, "all methods but CCSD(T) on a cluster and RPBE and ωB97M-V on a cluster": {"on_each_member's_sign": {"agree": 3, "disagree": 0}, "on_each_pair's_order": {"agree": 3, "disagree": 0}}, "all methods": {"on_each_member's_sign": {"agree": 3, "disagree": 0}, "on_each_pair's_order": {"agree": 3, "disagree": 0}}, "HSE06-D3(BJ) against r²SCAN+rVV10": {"on_each_member's_sign": {"agree": 3, "disagree": 0}, "on_each_pair's_order": {"agree": 3, "disagree": 0}, "mean_difference": 0.09, "mean_absolute_difference_as_percent_of_the_mean_size": 4.0, "mean_absolute_difference_in_changes_between_members_as_percent_of_their_mean_size": 13.7}, "rev-vdW-DF2 against r²SCAN+rVV10": {"on_each_member's_sign": {"agree": 3, "disagree": 0}, "on_each_pair's_order": {"agree": 3, "disagree": 0}, "mean_difference": -0.113, "mean_absolute_difference_as_percent_of_the_mean_size": 5.0, "mean_absolute_difference_in_changes_between_members_as_percent_of_their_mean_size": 9.6}, "CCSD(T) on a cluster against r²SCAN+rVV10": {"on_each_member's_sign": {"agree": 3, "disagree": 0}, "on_each_pair's_order": {"agree": 3, "disagree": 0}, "mean_difference": 0.213, "mean_absolute_difference_as_percent_of_the_mean_size": 9.4, "mean_absolute_difference_in_changes_between_members_as_percent_of_their_mean_size": 39.7}, "RPBE against r²SCAN+rVV10": {"on_each_member's_sign": {"agree": 3, "disagree": 0}, "on_each_pair's_order": {"agree": 3, "disagree": 0}, "mean_difference": -0.01, "mean_absolute_difference_as_percent_of_the_mean_size": 4.6, "mean_absolute_difference_in_changes_between_members_as_percent_of_their_mean_size": 37.0}, "ωB97M-V on a cluster against r²SCAN+rVV10": {"on_each_member's_sign": {"agree": 3, "disagree": 0}, "on_each_pair's_order": {"agree": 3, "disagree": 0}, "mean_difference": 0.12, "mean_absolute_difference_as_percent_of_the_mean_size": 5.3, "mean_absolute_difference_in_changes_between_members_as_percent_of_their_mean_size": 24.7}}}, {"quantity": "the saddle's energy from the gas, in eV", "methods_and_checks": ["Plane-wave PAW DFT on slabs in VASP 6.6.1, with no zero-point terms. A learned potential proposed the structures, r²SCAN+rVV10 converged them, and any other method is a single point on those. Where 17 saddles from the same search were set against experiments, mostly for small molecules on silicon and metals, r²SCAN+rVV10's energy from the gas was off by 0.38 eV on average (70% of their mean size), and too low in 16. Against seven measured activation energies of eliminations from silanes, halodisilanes and germanes in the gas, r²SCAN+rVV10 with zero-point terms was off by 0.18 eV on average (8%), and missed our mark on the changes between like reactions (0.28 eV off, or about 100% of their mean size). On those molecules ωB97M-V (7%) and CCSD(T) (5%) met our marks. The highest step of one atom's removal didn't predict the measured activation energies of eight whole etches of Si and SiO₂, and missed our mark. Three of those, all by halogens or their atoms, had a stage for which no path to a stable product was found, and the other five were off by 0.8 eV on average (about 80%). These checks, and any counts of repeated searches, are from calculations in our DFT code, another code. The quickest 26 of 28 steps that were searched afresh in both codes had the same sort of outcome, though in one a search found only a part of the path. Their r²SCAN+rVV10 barriers and other energies differed by a mean 0.018 eV (under 2%), and by at most 0.05 eV but for two reaction energies (0.13 and 0.28 eV), whose searches probably found different products. The other 2 weren't compared. RPBE has no dispersion term, so can put a state that dispersion binds, as it does a large adsorbed molecule, far too high. The methods' agreement is therefore also counted without it. A value “on a cluster” is a hybrid's on the slab, corrected to the named method on a cluster that is cut from it, and so isn't independent of that hybrid's."], "members": [{"member": "HCl", "note": "Its own record lists a doubt. Its saddle is very loose, or another motion's. In its adsorbed complex a proton is shared or has passed to a base.", "r²SCAN+rVV10": 0.94, "CCSD(T) on a cluster": 1.24, "HSE06-D3(BJ)": 1.02, "rev-vdW-DF2": 0.95, "RPBE": 1.38, "ωB97M-V on a cluster": 1.1}, {"member": "HF", "note": "Its own record lists a doubt.", "r²SCAN+rVV10": 1.29, "CCSD(T) on a cluster": 1.78, "HSE06-D3(BJ)": 1.51, "rev-vdW-DF2": 1.26, "RPBE": 1.7, "ωB97M-V on a cluster": 1.58}, {"member": "H₂O", "note": "Its own record lists a doubt. A proton is held on the way by the surface's own N, so the surface helps this path as a base or a relay would. ", "r²SCAN+rVV10": 2.16, "CCSD(T) on a cluster": 2.37, "HSE06-D3(BJ)": 2.27, "rev-vdW-DF2": 2.1, "RPBE": 2.69, "ωB97M-V on a cluster": 2.33}], "agreement": {"margin": 0.03, "all methods but CCSD(T) on a cluster and RPBE and ωB97M-V on a cluster": {"on_each_member's_sign": {"agree": 3, "disagree": 0}, "on_each_pair's_order": {"agree": 3, "disagree": 0}}, "all methods": {"on_each_member's_sign": {"agree": 3, "disagree": 0}, "on_each_pair's_order": {"agree": 3, "disagree": 0}}, "HSE06-D3(BJ) against r²SCAN+rVV10": {"on_each_member's_sign": {"agree": 3, "disagree": 0}, "on_each_pair's_order": {"agree": 3, "disagree": 0}, "mean_difference": 0.137, "mean_absolute_difference_as_percent_of_the_mean_size": 9.3, "mean_absolute_difference_in_changes_between_members_as_percent_of_their_mean_size": 11.5}, "rev-vdW-DF2 against r²SCAN+rVV10": {"on_each_member's_sign": {"agree": 3, "disagree": 0}, "on_each_pair's_order": {"agree": 3, "disagree": 0}, "mean_difference": -0.0267, "mean_absolute_difference_as_percent_of_the_mean_size": 2.3, "mean_absolute_difference_in_changes_between_members_as_percent_of_their_mean_size": 5.7}, "CCSD(T) on a cluster against r²SCAN+rVV10": {"on_each_member's_sign": {"agree": 3, "disagree": 0}, "on_each_pair's_order": {"agree": 3, "disagree": 0}, "mean_difference": 0.333, "mean_absolute_difference_as_percent_of_the_mean_size": 22.8, "mean_absolute_difference_in_changes_between_members_as_percent_of_their_mean_size": 23.0}, "RPBE against r²SCAN+rVV10": {"on_each_member's_sign": {"agree": 3, "disagree": 0}, "on_each_pair's_order": {"agree": 3, "disagree": 0}, "mean_difference": 0.46, "mean_absolute_difference_as_percent_of_the_mean_size": 31.4, "mean_absolute_difference_in_changes_between_members_as_percent_of_their_mean_size": 9.8}, "ωB97M-V on a cluster against r²SCAN+rVV10": {"on_each_member's_sign": {"agree": 3, "disagree": 0}, "on_each_pair's_order": {"agree": 3, "disagree": 0}, "mean_difference": 0.207, "mean_absolute_difference_as_percent_of_the_mean_size": 14.1, "mean_absolute_difference_in_changes_between_members_as_percent_of_their_mean_size": 10.7}}}, {"quantity": "the adsorption energy, in eV", "methods_and_checks": ["Plane-wave PAW DFT on slabs in VASP 6.6.1, with no zero-point terms. A learned potential proposed the structures, r²SCAN+rVV10 converged them, and any other method is a single point on those. Where 17 saddles from the same search were set against experiments, mostly for small molecules on silicon and metals, r²SCAN+rVV10's energy from the gas was off by 0.38 eV on average (70% of their mean size), and too low in 16. Against seven measured activation energies of eliminations from silanes, halodisilanes and germanes in the gas, r²SCAN+rVV10 with zero-point terms was off by 0.18 eV on average (8%), and missed our mark on the changes between like reactions (0.28 eV off, or about 100% of their mean size). On those molecules ωB97M-V (7%) and CCSD(T) (5%) met our marks. The highest step of one atom's removal didn't predict the measured activation energies of eight whole etches of Si and SiO₂, and missed our mark. Three of those, all by halogens or their atoms, had a stage for which no path to a stable product was found, and the other five were off by 0.8 eV on average (about 80%). These checks, and any counts of repeated searches, are from calculations in our DFT code, another code. The quickest 26 of 28 steps that were searched afresh in both codes had the same sort of outcome, though in one a search found only a part of the path. Their r²SCAN+rVV10 barriers and other energies differed by a mean 0.018 eV (under 2%), and by at most 0.05 eV but for two reaction energies (0.13 and 0.28 eV), whose searches probably found different products. The other 2 weren't compared. RPBE has no dispersion term, so can put a state that dispersion binds, as it does a large adsorbed molecule, far too high. The methods' agreement is therefore also counted without it. A value “on a cluster” is a hybrid's on the slab, corrected to the named method on a cluster that is cut from it, and so isn't independent of that hybrid's."], "members": [{"member": "HCl", "note": "Its own record lists a doubt. In its adsorbed complex a proton is shared or has passed to a base.", "r²SCAN+rVV10": -1.06, "CCSD(T) on a cluster": -0.86, "HSE06-D3(BJ)": -1.05, "rev-vdW-DF2": -0.95, "RPBE": -0.44, "ωB97M-V on a cluster": -0.93}, {"member": "HF", "note": "Its own record lists a doubt.", "r²SCAN+rVV10": -0.8, "CCSD(T) on a cluster": -0.71, "HSE06-D3(BJ)": -0.72, "rev-vdW-DF2": -0.74, "RPBE": -0.5, "ωB97M-V on a cluster": -0.73}, {"member": "H₂O", "note": "Its own record lists a doubt.", "r²SCAN+rVV10": -0.56, "CCSD(T) on a cluster": -0.48, "HSE06-D3(BJ)": -0.49, "rev-vdW-DF2": -0.47, "RPBE": -0.07, "ωB97M-V on a cluster": -0.49}], "agreement": {"margin": 0.03, "all methods but CCSD(T) on a cluster and RPBE and ωB97M-V on a cluster": {"on_each_member's_sign": {"agree": 3, "disagree": 0}, "on_each_pair's_order": {"agree": 3, "disagree": 0}}, "all methods": {"on_each_member's_sign": {"agree": 3, "disagree": 0}, "on_each_pair's_order": {"agree": 2, "disagree": 1}}, "HSE06-D3(BJ) against r²SCAN+rVV10": {"on_each_member's_sign": {"agree": 3, "disagree": 0}, "on_each_pair's_order": {"agree": 3, "disagree": 0}, "mean_difference": 0.0533, "mean_absolute_difference_as_percent_of_the_mean_size": 6.6, "mean_absolute_difference_in_changes_between_members_as_percent_of_their_mean_size": 14.0}, "rev-vdW-DF2 against r²SCAN+rVV10": {"on_each_member's_sign": {"agree": 3, "disagree": 0}, "on_each_pair's_order": {"agree": 3, "disagree": 0}, "mean_difference": 0.0867, "mean_absolute_difference_as_percent_of_the_mean_size": 10.7, "mean_absolute_difference_in_changes_between_members_as_percent_of_their_mean_size": 10.0}, "CCSD(T) on a cluster against r²SCAN+rVV10": {"on_each_member's_sign": {"agree": 3, "disagree": 0}, "on_each_pair's_order": {"agree": 3, "disagree": 0}, "mean_difference": 0.123, "mean_absolute_difference_as_percent_of_the_mean_size": 15.3, "mean_absolute_difference_in_changes_between_members_as_percent_of_their_mean_size": 24.0}, "RPBE against r²SCAN+rVV10": {"on_each_member's_sign": {"agree": 3, "disagree": 0}, "on_each_pair's_order": {"agree": 2, "disagree": 1}, "mean_difference": 0.47, "mean_absolute_difference_as_percent_of_the_mean_size": 58.3, "mean_absolute_difference_in_changes_between_members_as_percent_of_their_mean_size": 64.0}, "ωB97M-V on a cluster against r²SCAN+rVV10": {"on_each_member's_sign": {"agree": 3, "disagree": 0}, "on_each_pair's_order": {"agree": 3, "disagree": 0}, "mean_difference": 0.09, "mean_absolute_difference_as_percent_of_the_mean_size": 11.2, "mean_absolute_difference_in_changes_between_members_as_percent_of_their_mean_size": 12.0}}}, {"quantity": "the reaction energy, in eV", "methods_and_checks": ["Plane-wave PAW DFT on slabs in VASP 6.6.1, with no zero-point terms. A learned potential proposed the structures, r²SCAN+rVV10 converged them, and any other method is a single point on those. Where 17 saddles from the same search were set against experiments, mostly for small molecules on silicon and metals, r²SCAN+rVV10's energy from the gas was off by 0.38 eV on average (70% of their mean size), and too low in 16. Against seven measured activation energies of eliminations from silanes, halodisilanes and germanes in the gas, r²SCAN+rVV10 with zero-point terms was off by 0.18 eV on average (8%), and missed our mark on the changes between like reactions (0.28 eV off, or about 100% of their mean size). On those molecules ωB97M-V (7%) and CCSD(T) (5%) met our marks. The highest step of one atom's removal didn't predict the measured activation energies of eight whole etches of Si and SiO₂, and missed our mark. Three of those, all by halogens or their atoms, had a stage for which no path to a stable product was found, and the other five were off by 0.8 eV on average (about 80%). These checks, and any counts of repeated searches, are from calculations in our DFT code, another code. The quickest 26 of 28 steps that were searched afresh in both codes had the same sort of outcome, though in one a search found only a part of the path. Their r²SCAN+rVV10 barriers and other energies differed by a mean 0.018 eV (under 2%), and by at most 0.05 eV but for two reaction energies (0.13 and 0.28 eV), whose searches probably found different products. The other 2 weren't compared. RPBE has no dispersion term, so can put a state that dispersion binds, as it does a large adsorbed molecule, far too high. The methods' agreement is therefore also counted without it. A value “on a cluster” is a hybrid's on the slab, corrected to the named method on a cluster that is cut from it, and so isn't independent of that hybrid's."], "members": [{"member": "HCl", "note": "Its own record lists a doubt. In its adsorbed complex a proton is shared or has passed to a base.", "r²SCAN+rVV10": -1.3, "CCSD(T) on a cluster": -1.25, "HSE06-D3(BJ)": -1.27, "rev-vdW-DF2": -1.23, "RPBE": -1.26, "ωB97M-V on a cluster": -1.27}, {"member": "HF", "note": "Its own record lists a doubt.", "r²SCAN+rVV10": -1.86, "CCSD(T) on a cluster": -1.76, "HSE06-D3(BJ)": -1.67, "rev-vdW-DF2": -1.7, "RPBE": -1.92, "ωB97M-V on a cluster": -1.75}, {"member": "H₂O", "note": "Its own record lists a doubt.", "r²SCAN+rVV10": -1.6, "CCSD(T) on a cluster": -1.55, "HSE06-D3(BJ)": -1.48, "rev-vdW-DF2": -1.5, "RPBE": -1.55, "ωB97M-V on a cluster": -1.51}], "agreement": {"margin": 0.03, "all methods but CCSD(T) on a cluster and RPBE and ωB97M-V on a cluster": {"on_each_member's_sign": {"agree": 3, "disagree": 0}, "on_each_pair's_order": {"agree": 3, "disagree": 0}}, "all methods": {"on_each_member's_sign": {"agree": 3, "disagree": 0}, "on_each_pair's_order": {"agree": 3, "disagree": 0}}, "HSE06-D3(BJ) against r²SCAN+rVV10": {"on_each_member's_sign": {"agree": 3, "disagree": 0}, "on_each_pair's_order": {"agree": 3, "disagree": 0}, "mean_difference": 0.113, "mean_absolute_difference_as_percent_of_the_mean_size": 7.1, "mean_absolute_difference_in_changes_between_members_as_percent_of_their_mean_size": 28.6}, "rev-vdW-DF2 against r²SCAN+rVV10": {"on_each_member's_sign": {"agree": 3, "disagree": 0}, "on_each_pair's_order": {"agree": 3, "disagree": 0}, "mean_difference": 0.11, "mean_absolute_difference_as_percent_of_the_mean_size": 6.9, "mean_absolute_difference_in_changes_between_members_as_percent_of_their_mean_size": 16.1}, "CCSD(T) on a cluster against r²SCAN+rVV10": {"on_each_member's_sign": {"agree": 3, "disagree": 0}, "on_each_pair's_order": {"agree": 3, "disagree": 0}, "mean_difference": 0.0667, "mean_absolute_difference_as_percent_of_the_mean_size": 4.2, "mean_absolute_difference_in_changes_between_members_as_percent_of_their_mean_size": 8.9}, "RPBE against r²SCAN+rVV10": {"on_each_member's_sign": {"agree": 3, "disagree": 0}, "on_each_pair's_order": {"agree": 3, "disagree": 0}, "mean_difference": 0.01, "mean_absolute_difference_as_percent_of_the_mean_size": 3.2, "mean_absolute_difference_in_changes_between_members_as_percent_of_their_mean_size": 19.6}, "ωB97M-V on a cluster against r²SCAN+rVV10": {"on_each_member's_sign": {"agree": 3, "disagree": 0}, "on_each_pair's_order": {"agree": 3, "disagree": 0}, "mean_difference": 0.0767, "mean_absolute_difference_as_percent_of_the_mean_size": 4.8, "mean_absolute_difference_in_changes_between_members_as_percent_of_their_mean_size": 14.3}}}]}